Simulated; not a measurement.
{"film": "amorphous InGaZnO₄ of low density (5.53 g/cm³)", "defect": "an oxygen vacancy", "method": "Plane-wave PAW DFT in VASP 6.6.1, with the potentials In_d, Ga_d_GW, Zn, O and H, at 450 eV, in a periodic amorphous cell of about 72 metal atoms, made self-consistent at the one k-point (¼, ¼, ¼). Each run begins with a rough one in PBEsol, which in a charged cell gives a BRMIX warning, as it starts from neutral atoms. Every run is a single point at a structure that r²SCAN relaxed in our DFT code, in a cell that a learned potential had quenched. A defect's structure is a minimum from a search about one site. It needn't be the lowest there, nor its charge the stable one. The cell has one defect for about 100 O, and a uniform background cancels any charge. Its O are matched to the perfect film's by the least movement, which also names any vacant site, and a distance from the defect is from the nearest of that site and its H. The O K edge is the absorption of X-rays by one O's 1s electron, in the dipole approximation, as the mean of three polarisations. The cell is made self-consistent, without spin, with a whole 1s electron or half of one taken from that O and from the cell, in the meta-GGA r²SCAN or LAK. With that density held, the empty levels are found at four special k-points. A line's energy is its level, plus the cost in total energy of the whole hole in the same functional, plus one constant for each method, which puts crystalline ZnO's highest peak at 537.6 eV, the median of seven published spectra, which span 1.1 eV. Lines are Gaussians, 1 eV wide at half height, and there are no vibrations or excitations of a second electron. Everything is for 528 to 548 eV. The edge is where the cross-section first reaches 0.25 Mb, the mean energy is weighted by it, and a peak is a maximum that stands out by 3% of the highest. An initial-state shift is the depth of r²SCAN's 1s level with no hole, less the mean in the perfect cell. For that, the levels of the half of the atoms that lie furthest from the defect are aligned with the perfect cell's. The O is the hydroxyl's, or at a vacancy the one within 4 Å whose level the vacancy changes most, up or down. It's compared with the O at the same site of the perfect film. A film's spectrum would be the mean over all its O. In, Ga and Zn count as bonded to O within 2.65, 2.35 and 2.5 Å, and to H within 2.45, 2.2 and 2.25, and H to O within 1.3.", "film's_making": "The film is modelled by 8 cubic, periodic and stoichiometric cells of 168 atoms, with no surface and no hydrogen of their own. A learned potential cooled each from a melt, at 10 K/ps from 1,900 to 700 K, in a swollen box that it then released, which left it less dense, with wider voids. r²SCAN relaxed the cells to zero pressure, though a cube keeps a shear stress of about 1 GPa, and aged them: it put a vacancy (neutral, and +2) or a proton at each O, or a hydride beside each metal atom, relaxed, undid that and relaxed again, and kept any form that was over 0.04 eV lower with no O–O or metal–metal bond. A wider search can still find lower ones. A sputtered or ALD film isn't made so, and its structure may differ.", "known_errors": "At three sites in r²SCAN with a whole hole, a 3×3×3 mesh in place of the four k-points changed the cross-section by 1% on average, and moved the edge and peaks by at most 0.1 eV, though a faint peak can come or go. No larger cell was tried, and no second code has repeated a spectrum.", "lab_check": "Six measured peaks of crystalline β-Ga₂O₃, In₂O₃ and Mg(OH)₂ were compared with our nearest ones. On the scale that we had fixed beforehand, from the highest peaks of ZnO and MgO, r²SCAN's with a whole hole were 1.0 eV off on average, or 30% of the peaks' spacing, which misses our bar of 15%. That matched different peaks of MgO, so after seeing the spectra we set the scale here on ZnO alone. On it the miss is 0.5 eV (15%) with a whole hole in either functional, which is no fresh test. Half a hole does as well on the oxides, but gives no separate first peak in the hydroxide. The heights weren't checked, and we found no measured spectrum of a film like these or of a defect.", "series": "O K edges: oxygen vacancies in amorphous InGaZnO₄ of low density (5.53 g/cm³)", "cell": {"name": "cell 6, site 106", "atoms_with_no_defect": "In24 Ga24 Zn24 O96", "side_Å": 13.27, "film's_density_g/cm³": 5.53}, "charge": "0", "metals_about_the_vacant_site_in_the_perfect_film": "In2Ga", "atoms_within_4_Å_of_the_defect_or_described_below,_by_their_numbers_in_this_cell,_xyz_in_Å": "the vacant site: 0.00 0.00 0.00; In 2: 1.41 1.20 0.12; In 9: 0.58 -0.82 -1.77; O 149: 0.06 -2.33 -0.34; Ga 29: -0.19 -2.45 1.51; O 145: -0.03 2.66 1.51; O 143: 3.19 -0.17 0.29; O 121: -0.79 -0.14 -3.29; O 161: 2.27 1.32 2.23; O 77: 0.24 -1.57 3.08; O 129: -2.03 -2.35 1.58; O 134: 1.78 3.21 -0.43; O 98: 2.60 -1.63 -2.16; O 152: -2.30 -2.24 -1.97; Zn 70: -1.97 2.96 1.57; Zn 57: 0.84 2.18 3.22", "O": "atom 143", "is": "the most changed O within 4 Å", "neighbours_(and_how_many_O_each_metal_has)": "Ga at 1.82 Å (4 O), In at 2.04 Å (5 O), In at 2.26 Å (4 O)", "from_the_defect_Å": 3.21, "in_the_perfect_film": "Ga at 1.84 Å (4 O), In at 2.07 Å (5 O), In at 2.15 Å (5 O)", "moved_from_there_Å": 0.18, "initial-state_shift_in_r²SCAN_eV": -0.46, "of_which_the_change_from_the_perfect_film_eV": -0.43, "absorption_in_the_perfect_film": {"cross-section_in_Mb_at_every_0.5_eV_from_528_eV": {"r²SCAN, whole hole": "0.00 0.00 0.00 0.00 0.00 0.01 0.05 0.19 0.43 0.63 0.67 0.70 0.73 0.83 0.84 0.81 0.82 0.86 0.80 0.74 0.75 0.77 0.75 0.66 0.56 0.47 0.39 0.34 0.33 0.33 0.33 0.32 0.33 0.36 0.36 0.33 0.35 0.40 0.43 0.44 0.40", "r²SCAN, half a hole": "0.00 0.00 0.00 0.00 0.01 0.03 0.09 0.22 0.42 0.56 0.58 0.58 0.71 0.85 0.86 0.89 0.96 0.94 0.87 0.84 0.92 1.04 1.05 0.91 0.77 0.63 0.52 0.47 0.44 0.41 0.39 0.38 0.40 0.43 0.41 0.40 0.43 0.46 0.50 0.47 0.41", "LAK, whole hole": "0.00 0.00 0.00 0.00 0.00 0.01 0.07 0.23 0.46 0.62 0.65 0.68 0.72 0.83 0.87 0.82 0.81 0.81 0.75 0.71 0.73 0.74 0.70 0.60 0.50 0.43 0.36 0.33 0.34 0.35 0.34 0.32 0.32 0.35 0.36 0.34 0.37 0.42 0.44 0.42 0.37"}, "peaks_in_eV_(and_Mb)": {"r²SCAN, whole hole": "534.7 (0.85), 536.5 (0.86), 538.5 (0.77), 544.7 (0.37), 547.3 (0.44)", "r²SCAN, half a hole": "536.2 (0.96), 538.8 (1.07), 547.1 (0.50)", "LAK, whole hole": "534.9 (0.87), 538.3 (0.75), 546.9 (0.44)"}, "edge_eV": {"r²SCAN, whole hole": 531.64, "r²SCAN, half a hole": 531.57, "LAK, whole hole": 531.55}, "mean_energy_eV": {"r²SCAN, whole hole": 538.56, "r²SCAN, half a hole": 538.84, "LAK, whole hole": 538.53}}, "absorption_with_the_defect": {"cross-section_in_Mb_at_every_0.5_eV_from_528_eV": {"r²SCAN, whole hole": "0.00 0.00 0.00 0.00 0.02 0.09 0.18 0.27 0.31 0.38 0.54 0.69 0.81 0.91 0.87 0.80 0.82 0.85 0.85 0.77 0.71 0.70 0.64 0.58 0.52 0.42 0.37 0.36 0.37 0.36 0.36 0.37 0.38 0.38 0.36 0.35 0.37 0.37 0.38 0.39 0.38", "r²SCAN, half a hole": "0.00 0.00 0.00 0.02 0.07 0.14 0.21 0.27 0.31 0.40 0.52 0.63 0.76 0.85 0.88 0.88 0.94 0.96 0.91 0.89 0.93 0.93 0.88 0.84 0.70 0.56 0.49 0.48 0.45 0.42 0.42 0.44 0.46 0.44 0.42 0.42 0.42 0.43 0.44 0.43 0.42", "LAK, whole hole": "0.00 0.00 0.00 0.00 0.03 0.10 0.20 0.27 0.31 0.43 0.59 0.70 0.80 0.85 0.81 0.79 0.80 0.80 0.78 0.75 0.70 0.67 0.61 0.54 0.47 0.40 0.36 0.36 0.37 0.36 0.35 0.35 0.37 0.37 0.35 0.36 0.38 0.38 0.38 0.38 0.37"}, "peaks_in_eV_(and_Mb)": {"r²SCAN, whole hole": "534.6 (0.91), 536.7 (0.86), 544.3 (0.38)", "r²SCAN, half a hole": "536.3 (0.97), 538.2 (0.95), 544.0 (0.46)", "LAK, whole hole": "534.5 (0.85)"}, "edge_eV": {"r²SCAN, whole hole": 531.35, "r²SCAN, half a hole": 531.31, "LAK, whole hole": 531.31}, "mean_energy_eV": {"r²SCAN, whole hole": 538.54, "r²SCAN, half a hole": 538.75, "LAK, whole hole": 538.49}}, "change_from_the_perfect_film_eV": {"edge": {"r²SCAN, whole hole": -0.29, "r²SCAN, half a hole": -0.26, "LAK, whole hole": -0.25}, "mean energy": {"r²SCAN, whole hole": -0.03, "r²SCAN, half a hole": -0.09, "LAK, whole hole": -0.04}}, "run_times": ["r²SCAN ground state, with core levels and field gradients, in VASP, 2 runs (167 to 168 atoms): 676 to 847 s each on 16 vCPUs (AMD EPYC, Intel Xeon).", "r²SCAN single point with a core hole, and its absorption at that density, in VASP, 2 runs (167 to 168 atoms): 2,438 to 2,789 s each on 16 vCPUs (AMD EPYC).", "r²SCAN single point with half a core hole, and its absorption at that density, in VASP, 2 runs (167 to 168 atoms): 2,288 to 2,878 s each on 16 vCPUs (AMD EPYC).", "LAK single point with a core hole, and its absorption at that density, in VASP, 2 runs (167 to 168 atoms): 3,134 to 3,486 s each on 16 vCPUs (AMD EPYC).", "LAK ground state, with core levels and field gradients, in VASP, 2 runs (167 to 168 atoms): 802 to 924 s each on 16 vCPUs (AMD EPYC)."]}